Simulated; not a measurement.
{"formula": "CrAu14Sb", "space_group": "Amm2", "property": "relaxed structure and formation energy", "method": {"name": "r²SCAN", "program": "dft", "known_error": "On magnetic metals in our tests, it missed measured formation enthalpies by 0.08 eV per atom and volumes by 2% on average. Its competing phases and elements may have used any of our builds. Put on one zero, their energies agreed within 0.13 meV per atom in nine of ten, but about one magnetic run in fifty ended in another state."}, "notes": ["A learned potential took the relaxation's first steps, and DFT finished it. No distortion of lower symmetry was looked for, except any that an order of spins or orbitals brings, so the crystal may be unstable against one.", "The values with spin–orbit coupling rest on a further run, with no atom moved and the spins started along c. All the others leave it out.", "The hull is built from a list of measured and predicted phases of these elements, in the same method. Most of those were relaxed by a learned potential and then loosely by DFT, which in a few left the potential's cell as it was.", "In our tests the cohesive energies of 22 transition metals missed by 0.4 eV per atom on average, and a compound carries its elements' errors in proportion.", "The states at the Fermi level are averaged over about 0.1 eV.", "A label such as Au1 counts that element's sites, in the structure's order.", "Our list of phases has no other structure of this formula, so none was compared.", "r²SCAN puts the magnetic metals Cr, Fe and Co too low in energy beside many of their compounds, so one that has been made can seem unstable, most of all where that element is among its competing phases. In our tests, the formation energies of CoSb, Co₂P, Zr₂Co, HfCo₂, FeGe, FeSi and Cr₃Si lay about 0.1 to 0.2 eV per atom above measured ones, but those of Pt's alloys with Cr or Fe (CrPt₃, FePt, FePt₃ and Fe₃Pt) lay about as far below.", "r²SCAN can give a metal moments that are too large, or that the real one lacks, and can choose the wrong order."], "structure": {"cell": {"a": 9.634, "b": 5.793, "c": 10.233}, "sites": [["Cr", "2a", 0, 0, 0], ["Au", "2b", 0.5, 0, 0.162], ["Au", "2b", 0.5, 0, 0.6639], ["Au", "4c", 0.2456, 0, 0.8313], ["Au", "4c", 0.256, 0, 0.3273], ["Au", "4d", 0, 0.2479, 0.2501], ["Au", "4e", 0.5, 0.2486, 0.9127], ["Au", "8f", 0.2513, 0.2467, 0.0792], ["Sb", "2a", 0, 0, 0.5005]], "relaxed_in": "r²SCAN", "before_relaxation": {"source": "a calculated one from the Alexandria database", "space_group": "Amm2", "cell": {"a": 9.625, "b": 5.83, "c": 10.455}, "sites": [["Cr", "2a", 0, 0, 0], ["Au", "2b", 0.5, 0, 0.1692], ["Au", "2b", 0.5, 0, 0.6714], ["Au", "4c", 0.246, 0, 0.8366], ["Au", "4c", 0.2556, 0, 0.3323], ["Au", "4d", 0, 0.2486, 0.2515], ["Au", "4e", 0.5, 0.2488, 0.9201], ["Au", "8f", 0.2504, 0.2466, 0.084], ["Sb", "2a", 0, 0, 0.501]]}}, "values": {"formation_energy_eV_per_atom": 0.021, "energy_above_hull_meV_per_atom": 51, "cohesive_energy_eV_per_atom": 3.35, "band_gap_eV": 0.0, "states_at_fermi_level_per_eV_per_atom": 0.29, "unenhanced_sommerfeld_coefficient_mJ_per_K2_per_mol_of_atoms": 0.68, "density_g_per_cm3": 17.05, "volume_Å3_per_atom": 17.85, "magnetic_order": "antiferromagnetic", "kind_of_order_is_decided_in_this_method": true, "net_moment_μB_per_formula_unit": 0.0, "formation_energy_with_spin_orbit_eV_per_atom": 0.023, "band_gap_with_spin_orbit_eV": 0.0, "states_at_fermi_level_with_spin_orbit_per_eV_per_atom": 0.31, "dimensions_of_bonding": 3, "is_polar": true, "nearest_neighbours_Å": {"Au–Au": 2.86, "Cr–Sb": 2.9}, "neighbours": {"Cr": "2 Sb at 2.90 Å and 10 Au (8 at 2.93 and 2 at 2.94 Å) [anticuboctahedron]", "Au1, Au2 and Au6": "12 Au at 2.88 to 2.99 Å [anticuboctahedron]", "Au3": "11 Au at 2.90 to 2.99 Å and 1 Cr at 2.93 Å [cuboctahedron]", "Au4": "11 Au at 2.90 to 2.97 Å and 1 Sb at 3.04 Å [cuboctahedron]", "Au5": "8 Au at 2.87 to 2.99 Å, 2 Cr at 2.93 and 2.94 Å and 2 Sb at 2.94 Å [anticuboctahedron]", "Au7": "10 Au at 2.86 to 2.99 Å, 1 Cr at 2.93 Å and 1 Sb at 2.94 Å [cuboctahedron]", "Sb": "2 Cr at 2.90 Å and 10 Au (8 at 2.94 and 2 at 3.04 Å) [anticuboctahedron]"}, "lowest_mixture_of_other_formulas": [{"formula": "Au", "share_of_atoms": 0.594}, {"formula": "CrAu4", "space_group": "I4/m", "share_of_atoms": 0.312, "formation_energy_eV_per_atom": -0.08, "structure_is_from": "the Materials Project"}, {"formula": "AuSb2", "space_group": "Pa-3", "share_of_atoms": 0.094, "formation_energy_eV_per_atom": -0.059, "structure_is_from": "the Materials Project"}], "energy_above_that_mixture_meV_per_atom": 51}, "notes_on_the_results": {"notes": ["The formation energy is relative to antiferromagnetic bcc Cr, fcc Au and rhombohedral Sb."]}, "run_times": {"relaxation_and_ground_state": ["The learned potential PET-OMat, first guess at the structure, which DFT may not use (16 atoms): 9 s on 4 vCPUs (AMD EPYC).", "r²SCAN single point (16 atoms, 32 k-points, spin-polarised): 56 s on 4 vCPUs (Intel Xeon).", "r²SCAN single point, 11 runs (spin-polarised): from 19 s (16 atoms, 120 k-points, light settings) to 2.7 min (32 atoms, 240 k-points) on 16 vCPUs (Intel Xeon), summing to 17 min.", "r²SCAN relaxation, 3 runs (spin-polarised, 5 steps): from 96 s (16 atoms, 128 k-points) to 3.0 min (32 atoms, 72 k-points) on 16 vCPUs, summing to 7.5 min.", "r²SCAN single point with band energies (32 atoms, 240 k-points, bands at 102 k-points, spin-polarised): 9.7 min on 16 vCPUs (Intel Xeon).", "r²SCAN single point with density of states (32 atoms, 45 k-points, 360-point k-mesh for the density of states, spin-polarised): 3.2 min on 16 vCPUs (Intel Xeon).", "r²SCAN+SOC single point with density of states (32 atoms, 45 k-points, 360-point k-mesh for the density of states): 9.5 min on 16 vCPUs (Intel Xeon).", "Together these used 13 vCPU-hours."]}}